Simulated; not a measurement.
{"formula": "CsLuMnS3", "space_group": "Cmcm", "property": "Bader charges", "method": {"name": "r²SCAN+rVV10, with Bader's analysis of the density", "program": "our DFT code", "known_error": "In our tests on over 100 crystals, our DFT code's and VASP's mean charges of an element differed by 0.01 e in the median, and by about 0.3 e at most, in perchlorates, where our DFT code's match a calculation with all the electrons."}, "notes": ["A Bader charge is not an oxidation state: in a salt it's usually smaller, and in an alloy it also counts how the atoms share the space.", "Our own script averages the atoms' charges, and gives any maximum of the density on a bond between two like atoms of a non-metal or metalloid to those atoms.", "The remaining notes are on the crystal's structure and ground state.", "Without a U, the gap in r²SCAN+rVV10 of a compound with moments on an open d shell can be several times too narrow.", "r²SCAN+rVV10 can choose the wrong magnetic order, or give one to a crystal that really has none."], "values": {"mean_charges_e": {"Cs": 0.82, "Lu": 1.97, "Mn": 1.12, "S": -1.3}, "mean_basin_volumes_Å3": {"Cs": 36.3, "Lu": 13.7, "Mn": 12.8, "S": 31.6}}, "structure": {"cell": {"a": 3.949, "b": 15.287, "c": 10.434}, "sites": [["Cs", "4c", 0, 0.2627, 0.25], ["Lu", "4a", 0, 0, 0], ["Mn", "4c", 0, 0.5415, 0.25], ["S", "4c", 0, 0.9516, 0.25], ["S", "8f", 0, 0.3853, 0.5526]], "relaxed_in": "r²SCAN+rVV10", "starting_structure": "a calculated one, made by putting other elements into a structure from the Materials Project or the Crystallography Open Database and relaxing it with the learned potential PET-OMat"}, "ground_state": {"method": "r²SCAN+rVV10", "program": "our DFT code", "energy_above_hull_meV_per_atom": 3, "magnetic_order": "antiferromagnetic"}, "run_times": {"this_property": ["Our DFT code, r²SCAN+rVV10 single point with Bader charges (24 atoms, 60 k-points, spin-polarised): 47 s on 16 vCPUs (AMD EPYC)."]}}